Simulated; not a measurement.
{"formula": "Ge3AsP2", "space_group": "C2/m", "property": "Bader charges", "method": {"name": "r²SCAN+rVV10, with Bader's analysis of the density", "program": "our DFT code", "known_error": "In our tests on over 100 crystals, our DFT code's and VASP's mean charges of an element differed by 0.01 e in the median, and by about 0.3 e at most, in perchlorates, where our DFT code's match a calculation with all the electrons."}, "notes": ["Sites are numbered by element in the order of the structure's list, and are given only where an element's atoms differ by 0.05 e or more.", "A Bader charge is not an oxidation state: in a salt it's usually smaller, and in an alloy it also counts how the atoms share the space.", "Our own script averages the atoms' charges, and gives any maximum of the density on a bond between two like atoms of a non-metal or metalloid to those atoms."], "caution": "The crystal's structure or ground state is in some doubt; see the notes after the results.", "values": {"mean_charges_e": {"Ge": 0.44, "As": -0.31, "P": -0.51}, "charges_of_unlike_sites_e": {"Ge1": 0.37, "Ge2": 0.44, "Ge3": 0.52}, "mean_basin_volumes_Å3": {"Ge": 18.2, "As": 27.0, "P": 25.9}}, "structure": {"cell": {"a": 15.775, "b": 3.68, "c": 9.45, "beta": 103.79}, "sites": [["Ge", "4i", 0.069, 0, 0.0923], ["Ge", "4i", 0.2524, 0, 0.7077], ["Ge", "4i", 0.3708, 0, 0.5801], ["As", "4i", 0.3407, 0, 0.958], ["P", "4i", 0.0393, 0, 0.3271], ["P", "4i", 0.3435, 0, 0.3259]], "relaxed_in": "r²SCAN+rVV10", "starting_structure": "a calculated one from the Open Quantum Materials Database"}, "ground_state": {"method": "r²SCAN+rVV10", "program": "our DFT code", "energy_above_hull_meV_per_atom": 4, "magnetic_order": "none"}, "notes_on_the_results": {"notes": ["The remaining notes are on the crystal's structure and ground state.", "At its size, the gap in r²SCAN+rVV10 is typically 20 to 40% too narrow, by our tests, and can be under half the real one."]}, "run_times": {"this_property": ["Our DFT code, r²SCAN+rVV10 single point with Bader charges (12 atoms, 150 k-points): 15 s on 16 vCPUs (AMD EPYC)."]}}